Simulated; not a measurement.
{"formula": "LaGaO3", "space_group": "Pnma", "property": "vacancy", "of": {"defect": "La vacancy", "charge": 0}, "method": {"name": "r²SCAN supercell, relaxed in a fixed cell", "program": "dft", "known_error": "In 25 pure metals the vacancy's energy was 0.3 eV from the measured one on average and up to 1.1 eV off, and five vacancies other than O's in compounds with a gap were 0.2 to 1.1 eV too low; no alloy or metallic compound was checked, and of magnetic compounds only two oxides, whose O vacancies were 0.3 and 0.9 eV too high."}, "notes": ["Only the neutral defect was calculated, though in a crystal with a gap a charged one may cost less.", "The remaining notes are on the crystal's structure and ground state.", "The gap in r²SCAN is typically 20 to 30% too narrow, by our tests."], "values": {"formation_energy_with_its_atom_put_in_its_element_eV": null, "element_as": null, "change_of_net_moment_muB": null}, "structure": {"cell": {"a": 5.501, "b": 7.782, "c": 5.523}, "sites": [["La", "4c", 0.0203, 0.25, 0.4947], ["Ga", "4a", 0, 0, 0], ["O", "4c", -0.0086, 0.25, 0.9307], ["O", "8d", 0.2262, 0.5371, 0.7267]], "relaxed_in": "r²SCAN", "starting_structure": "a measured one from the Crystallography Open Database"}, "ground_state": {"method": "r²SCAN", "program": "dft", "energy_above_hull_meV_per_atom": 0, "magnetic_order": "none"}, "notes_on_the_results": {"notes": ["Its energy isn't settled. Of the 33 atoms over 5.0 Å away, it moves 4 by more than the 0.5 Å that is allowed. The largest such move is O's 0.64 Å, so the supercell may be too small for it, or the crystal unstable. In a supercell of 80 atoms that repeats every 11.0 Å, the calculation gave 13.69 eV for the vacancy, against double hcp La (space group P6_3/mmc). The cell's net moment changed by 1.00 μB. A lone vacancy's energy in this crystal may be very different, so nothing here counts as a value. A learned potential (PET-OMat) gave DFT its first guess. Four further starting structures for DFT had a new bond between two of the vacancy's anions. One of those gave the lowest form."]}, "run_times": {"this_property": ["The learned potential PET-OMat, relaxations of a supercell with a vacancy (79 atoms, 1 defect position): 83 s on 16 vCPUs (AMD EPYC).", "r²SCAN relaxation in a fixed cell, 13 runs (8 k-points): from 48 s (79 atoms, 7 steps) to 3.2 min (79 atoms, spin-polarised, 13 steps) on 16 vCPUs, summing to 25 min.", "r²SCAN single point, 18 runs: from 42 s (80 atoms, 16 k-points) to 1.8 min (79 atoms, 16 k-points, spin-polarised) on 16 vCPUs (AMD EPYC), summing to 19 min.", "r²SCAN single point, 2 runs (20 atoms): 14 s (32 k-points) and 18 s (64 k-points) on 4 vCPUs (AMD EPYC).", "Together these used 12 vCPU-hours.", "Its runs, timed or not, include those on the perfect crystal, but not any shared ones behind its element's energy."]}}